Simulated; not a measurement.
{"formula": "Ti5CuSb3", "space_group": "P6_3/mcm", "property": "surface energy and work function", "of": {"face": "(1 0 -1 1)", "termination": "half a plane of Ti2Cu, with Sb at 0.58 Å beneath it as cut"}, "method": {"name": "r²SCAN on a slab", "program": "dft", "known_error": "In our r²SCAN tests, work functions were 0.2 eV too low on average and up to 0.7 (37 faces of 16 crystals), and five elements' mean surface energies within 21% of measurement; compounds' are untested."}, "notes": ["The surface stress is rough: in our test on one face of a metal, it went from 0.8 to 1.9 N/m with the mesh and the thickness.", "The cut leaves half of one plane on each side, and a face that ends in a whole plane can have very different values.", "The cut breaks 23.4 Ti–Sb (2.77 to 2.90 Å), 22.0 Ti–Ti (2.74 to 3.50 Å), 4.1 Ti–Cu (2.57 Å) and 1.4 Cu–Cu (2.74 Å) bonds per nm², for the two new faces together.", "The slab is bare and stoichiometric. A learned potential (PET-OMat) chose its cut and starting positions, from which r²SCAN relaxed it. A reconstruction may have been missed, and no other thickness was tried.", "The values leave out spin–orbit coupling."], "structure": {"cell": {"a": 8.145, "c": 5.476}, "sites": [["Ti", "4d", "1/3", "2/3", 0], ["Ti", "6g", 0.2671, 0, 0.25], ["Cu", "2b", 0, 0, 0], ["Sb", "6g", 0.617, 0, 0.25]], "relaxed_in": "r²SCAN", "starting_structure": "a calculated one from the Materials Project", "slab": {"atoms": 108, "thickness_A": 13.0, "surface_cell": {"a": 9.82, "b": 15.13, "gamma": 78.4}}}, "values": {"surface_energy_J_per_m2": 1.56, "work_function_eV": 3.97, "tensile_surface_stress_averaged_over_directions_N_per_m": 1.6, "outer_atoms_move_out_from_slab_middle_A": {"Ti": {"least": -0.51, "greatest": -0.32}, "Cu": -0.19}}, "ground_state": {"method": "r²SCAN", "program": "dft", "energy_above_hull_meV_per_atom": 0, "magnetic_order": "none"}, "notes_on_the_results": {"notes": ["Another cut of this face gives 1.6 J/m²."]}, "run_times": {"this_property": ["The learned potential PET-OMat, first guess at the structure, which DFT may not use (18 atoms): 7 s on 4 vCPUs (AMD EPYC).", "The learned potential PET-OMat, screening and relaxations of candidate slabs, 3 runs (at most 112 atoms): from 54 s (1 face) to 2.6 min (11 faces) on 16 vCPUs, summing to 5.4 min.", "r²SCAN relaxation in a fixed cell (36 atoms, 35 k-points, cell with vacuum, 4 steps): 83 s on 4 vCPUs (AMD EPYC 9R45).", "r²SCAN single point, 2 runs (36 atoms): 4 s (70 k-points, cell with vacuum) and 5 s (336 k-points) on one H100 GPU.", "r²SCAN single point (18 atoms, 700 k-points): 10 min on 4 vCPUs (AMD EPYC 7R43).", "r²SCAN relaxation in a fixed cell, 3 runs (cell with vacuum): from 45 s (36 atoms, 25 k-points, 5 steps) to 15 min (108 atoms, 12 k-points, 10 steps) on 16 vCPUs (Intel Xeon), summing to 23 min.", "r²SCAN relaxation in a fixed cell (108 atoms, 12 k-points, cell with vacuum, 7 steps): 13 s on one H100 GPU.", "r²SCAN single point, 6 runs: from 31 s (18 atoms, 588 k-points) to 4.8 min (72 atoms, 28 k-points, cell with vacuum) on 16 vCPUs, summing to 17 min.", "Together these used 13 vCPU-hours and 23 s of an H100.", "These runs were for 5 cuts of its faces together."]}}